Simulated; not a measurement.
{"formula": "ZnS", "space_group": "R3m", "property": "band gap", "method": {"name": "HSE06, without phonons or spin–orbit coupling, but for the values that name the coupling", "program": "dft", "known_error": "In our tests on 150 semiconductors to which it gave 1 to 4 eV, HSE06 missed the measured gap by 0.3 eV on average, and was up to about 1 eV too narrow in ionic ones."}, "notes": ["The remaining notes are on the crystal's structure and ground state.", "A crystal with this formula and space group has been made, but this one began from another, predicted structure, and needn't have the same arrangement of atoms."], "structure": {"cell": {"a": 3.81, "c": 74.739}, "sites": [["Zn", "3a", 0, 0, 0], ["Zn", "3a", 0, 0, 0.0834], ["Zn", "3a", 0, 0, 0.2083], ["Zn", "3a", 0, 0, 0.2917], ["Zn", "3a", 0, 0, 0.4584], ["Zn", "3a", 0, 0, 0.5833], ["Zn", "3a", 0, 0, 0.7084], ["Zn", "3a", 0, 0, 0.8333], ["S", "3a", 0, 0, 0.0312], ["S", "3a", 0, 0, 0.1146], ["S", "3a", 0, 0, 0.2395], ["S", "3a", 0, 0, 0.3229], ["S", "3a", 0, 0, 0.4896], ["S", "3a", 0, 0, 0.6146], ["S", "3a", 0, 0, 0.7396], ["S", "3a", 0, 0, 0.8646]], "relaxed_in": "r²SCAN", "starting_structure": "a calculated one from the Materials Project"}, "values": {"band_gap_eV": 3.39, "gap_type": "direct", "valence_top_at": "Γ", "conduction_bottom_at": "Γ", "least_direct_gap_eV": 3.39, "band_gap_with_spin_orbit_eV": 3.37}, "measured": ["Measured on ZnS (phase not stated): band gap 3.7 eV (bulk).", "Measured on ZnS (sphalerite, F-43m): band gap 3.7 eV (0 K).", "Measured on ZnS (β, zincblende, F-43m): band gap 3.84 eV.", "Measured on ZnS (zincblende, F-43m): band gap 3.7 eV (300 K).", "Measured on ZnS (cubic, F-43m): band gap 3.68 eV (298 K).", "Measured on ZnS (sphalerite, F-43m): band gap 3.6 eV."], "ground_state": {"method": "r²SCAN", "program": "dft", "energy_above_hull_meV_per_atom": 0, "band_gap_eV": 2.72, "magnetic_order": "none"}, "notes_on_the_results": {"notes": ["The gap with spin–orbit coupling is HSE06's, less the 0.02 eV that the coupling takes from the gap in r²SCAN on this structure."]}, "run_times": {"this_property": ["HSE06 single point with band energies (16 atoms, 49 k-points, bands at 1 k-point): 23 s on 16 vCPUs (Intel Xeon).", "r²SCAN+SOC single point with band energies (16 atoms, 49 k-points, with a search for the band edges over many further k-points): 61 s on 16 vCPUs (Intel Xeon).", "Together these used 22 vCPU-minutes.", "Of these, the runs added for a study of the band edges with spin–orbit coupling (methods run: r²SCAN+SOC) used 16 vCPU-minutes.", "A calculation may also rest on runs that weren't added for it."]}}